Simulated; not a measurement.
{"formula": "C14H14Br2O2Se", "space_group": "P-1", "property": "effective masses", "method": {"name": "r²SCAN+rVV10 without spin–orbit coupling or phonons, as the bare bands' conductivity masses, averaged over each edge's carriers at 300 K", "program": "The DFT code and BoltzTraP2 26.3.1"}, "notes": ["A carrier's mass is the harmonic mean over directions.", "The distance to the next band is the least at one k-point, among the states within 0.1 eV of the edge.", "Values are capped at 50 mₑ. A heavier mass is only rough, and the interpolation's noise can make it far too light.", "Coordinates of k are in the reciprocal axes of the conventional cell.", "The remaining notes are on the crystal's structure and ground state.", "In a crystal of molecules, the gap in r²SCAN+rVV10 was typically 35 to 45% narrower than by G₀W₀ in our tests."], "caution": "Some of these results are doubtful; see the notes after them.", "structure": {"cell": {"a": 7.676, "b": 8.589, "c": 11.505, "alpha": 85.06, "beta": 87.19, "gamma": 75.33}, "sites": [["C", "2i", 0.0334, 0.0469, 0.3339], ["C", "2i", 0.0445, 0.6633, 0.7046], ["C", "2i", 0.0836, 0.1906, 0.3008], ["C", "2i", 0.1119, 0.763, 0.3624], ["C", "2i", 0.1459, 0.9491, 0.6346], ["C", "2i", 0.1825, 0.273, 0.9784], ["C", "2i", 0.2242, 0.6621, 0.679], ["C", "2i", 0.2361, 0.8409, 0.036], ["C", "2i", 0.2296, 0.3829, 0.8959], ["C", "2i", 0.2403, 0.1069, 0.9648], ["C", "2i", 0.2748, 0.8031, 0.6423], ["C", "2i", 0.332, 0.3267, 0.7978], ["C", "2i", 0.349, 0.0515, 0.8681], ["C", "2i", 0.3941, 0.1624, 0.7846], ["H", "2i", 0.0031, 0.5529, 0.7279], ["H", "2i", 0.009, 0.7519, 0.3032], ["H", "2i", 0.0597, 0.7571, 0.4521], ["H", "2i", 0.1037, 0.3126, 0.0559], ["H", "2i", 0.1867, 0.0581, 0.6055], ["H", "2i", 0.1765, 0.7856, 0.1109], ["H", "2i", 0.1829, 0.8149, 0.9553], ["H", "2i", 0.2235, 0.1865, 0.2788], ["H", "2i", 0.1906, 0.5105, 0.9093], ["H", "2i", 0.2315, 0.6653, 0.3526], ["H", "2i", 0.3822, 0.7941, 0.0354], ["H", "2i", 0.3981, 0.9238, 0.857], ["H", "2i", 0.4143, 0.7999, 0.6198], ["H", "2i", 0.4779, 0.1198, 0.7094], ["O", "2i", 0.1655, 0.9096, 0.3334], ["O", "2i", 0.1858, 0.0105, 0.0492], ["Se", "2i", 0.4151, 0.4684, 0.6825], ["Br", "2i", 0.2802, 0.3573, 0.5121], ["Br", "2i", 0.4129, 0.4269, 0.1639]], "relaxed_in": "r²SCAN+rVV10", "starting_structure": "a measured one from the Crystallography Open Database"}, "values": {"electron_mass_mₑ": 5.6, "electron_masses_by_direction_mₑ": {"along [101]": 2.1, "at 24° from [10−1]": 19, "at 4° from the normal to the ac plane": "over 50"}, "electron_density_of_states_mass_mₑ": 7.5, "effective_density_of_conduction_states_at_300_K_per_cm3": 5.2e+20, "conduction_bottom_at": "zone-boundary point k = (0.5, 0.5, 0.5)", "distance_to_the_next_conduction_band_eV": 0.01, "hole_mass_mₑ": 11, "hole_masses_by_direction_mₑ": {"at 3° from [101]": 5.7, "at 10° from the normal to the ac plane": 19, "at 27° from [10−1]": 24}, "hole_density_of_states_mass_mₑ": 12, "effective_density_of_valence_states_at_300_K_per_cm3": 9.9e+20, "valence_top_at": "zone-boundary point k = (0.5, 0.5, 0.5)", "distance_to_the_next_valence_band_eV": 0.0}, "ground_state": {"method": "r²SCAN+rVV10", "program": "dft", "energy_above_hull_meV_per_atom": 213, "magnetic_order": "none"}, "notes_on_the_results": {"notes": ["Electrons, whose edge lies at the zone-boundary point k = (0.5, 0.5, 0.5): 2.13 mₑ along [101], 19.2 at 24° from [10−1] and 90 at 4° from the normal to the ac plane, with a harmonic mean of 5.64. Their density-of-states mass, with all bands and valleys, is 7.51 mₑ. At the edge's own wavevector, the next band lies 0.28 eV higher. Among the states within 0.1 eV of the edge, that vertical distance falls to about 0.01 eV.", "A check of the slopes at some points suggests that the interpolation makes the electrons about 9% too heavy.", "The remaining notes are on the crystal's structure and ground state.", "Its volume ends 5% smaller than in the measured structure from which it began. The calculation leaves out thermal and zero-point expansion."], "on_the_method": {"known_error": "We have no test on crystals of molecules or on bands as narrow as its electrons' and holes', whose masses depend strongly on the functional, and whose real carriers often hop as small polarons."}}, "run_times": {"this_property": ["r²SCAN+rVV10 single point with band energies, 5 runs (66 atoms, 12 k-points): from 16 s (bands at 46 k-points) to 2.4 min (bands at 320 k-points) on 16 vCPUs (Intel Xeon), summing to 7.2 min.", "BoltzTraP2, band interpolation and Boltzmann transport (66 atoms, 7 bands, 475 irreducible k-points): 4 s on 4 vCPUs (Intel Xeon).", "Together these used 1.9 vCPU-hours."]}}